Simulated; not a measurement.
{"series": "Permittivity and gap: rutile TiO₂ with 1 Ge for Ti in 8 formula units, as a (hkl) film clamped to the lattice of SnO₂", "what_changes": "the film's plane", "about": "These values are gathered from the members' own records, and the series may have further members that aren't given here. A pair of members is compared in the methods that have both. The methods disagree on it if two put it in opposite orders, each by more than any stated margin, and it's otherwise too close to tell if one is within that margin. Signs are counted likewise. A percentage is null where the mean size is within the margin. Agreement between methods doesn't show that they're right.", "quantities": [{"quantity": "1000 over the static permittivity normal to the film", "methods_and_checks": ["DFT in VASP at 0 K, in small ordered cells, from structures that the learned potential PET-MAD proposed. Each functional has its own relaxations. A ferroelectric cell's permittivity is that of one frozen domain. So a dopant or strain that makes it more polar can lower it here, and yet raise it at room temperature, by bringing the Curie point nearer. No such permittivity has a check against measurements. Of the checks against measurements that bear on such cells, r²SCAN+rVV10 passed 1 and missed 4, as the members' records say. It missed the check of changes with doping and alloying. A doped cell is one arrangement in one shape of cell, either of which can decide the sign of a change. Undoped rutile TiO₂ is much too soft here. Its permittivity in r²SCAN+rVV10 is about 270 along a and 440 along c, against a measured 90 and 167 at room temperature, and 115 and 251 at 4 K (Samara and Peercy). So it probably turns polar too readily with strain or dopants. In PBEsol even the stress-free crystal distorts, by its vibration at (½, ½, ¼), which the real one doesn't."], "members": [{"member": "(101)", "note": "By formal charges, its ions' shifts give a polarisation in µC/cm² of 19.7 in r²SCAN+rVV10, 23.6 in PBEsol and 19.4 in the LDA. Its own record lists a doubt.", "r²SCAN+rVV10": 13.8, "PBEsol": 14.9, "LDA": 14.0}, {"member": "(110)", "note": "By formal charges, its ions' shifts give a polarisation in µC/cm² of 20.7 in r²SCAN+rVV10, 21.7 in PBEsol and 27.8 in the LDA. Its own record lists a doubt.", "r²SCAN+rVV10": 15.0, "PBEsol": 16.1, "LDA": 18.1}], "agreement": {"margin": 0.4, "all methods": {"on_each_member's_sign": {"agree": 2, "disagree": 0}, "on_each_pair's_order": {"agree": 1, "disagree": 0}}, "PBEsol against r²SCAN+rVV10": {"on_each_member's_sign": {"agree": 2, "disagree": 0}, "on_each_pair's_order": {"agree": 1, "disagree": 0}, "mean_difference": 1.1, "mean_absolute_difference_as_percent_of_the_mean_size": 7.6, "mean_absolute_difference_in_changes_between_members_as_percent_of_their_mean_size": 0.0}, "LDA against r²SCAN+rVV10": {"on_each_member's_sign": {"agree": 2, "disagree": 0}, "on_each_pair's_order": {"agree": 1, "disagree": 0}, "mean_difference": 1.65, "mean_absolute_difference_as_percent_of_the_mean_size": 11.5, "mean_absolute_difference_in_changes_between_members_as_percent_of_their_mean_size": 241.7}}}, {"quantity": "1000 over the mean static permittivity", "methods_and_checks": ["DFT in VASP at 0 K, in small ordered cells, from structures that the learned potential PET-MAD proposed. Each functional has its own relaxations. A ferroelectric cell's permittivity is that of one frozen domain. So a dopant or strain that makes it more polar can lower it here, and yet raise it at room temperature, by bringing the Curie point nearer. No such permittivity has a check against measurements. Of the checks against measurements that bear on such cells, r²SCAN+rVV10 passed 1 and missed 4, as the members' records say. It missed the check of changes with doping and alloying. A doped cell is one arrangement in one shape of cell, either of which can decide the sign of a change. Undoped rutile TiO₂ is much too soft here. Its permittivity in r²SCAN+rVV10 is about 270 along a and 440 along c, against a measured 90 and 167 at room temperature, and 115 and 251 at 4 K (Samara and Peercy). So it probably turns polar too readily with strain or dopants. In PBEsol even the stress-free crystal distorts, by its vibration at (½, ½, ¼), which the real one doesn't."], "members": [{"member": "(101)", "note": "By formal charges, its ions' shifts give a polarisation in µC/cm² of 19.7 in r²SCAN+rVV10, 23.6 in PBEsol and 19.4 in the LDA. Its own record lists a doubt.", "r²SCAN+rVV10": 14.5, "PBEsol": 17.9, "LDA": 14.7}, {"member": "(110)", "note": "By formal charges, its ions' shifts give a polarisation in µC/cm² of 20.7 in r²SCAN+rVV10, 21.7 in PBEsol and 27.8 in the LDA. Its own record lists a doubt.", "r²SCAN+rVV10": 10.5, "PBEsol": 11.0, "LDA": 7.9}], "agreement": {"margin": 0.4, "all methods": {"on_each_member's_sign": {"agree": 2, "disagree": 0}, "on_each_pair's_order": {"agree": 1, "disagree": 0}}, "PBEsol against r²SCAN+rVV10": {"on_each_member's_sign": {"agree": 2, "disagree": 0}, "on_each_pair's_order": {"agree": 1, "disagree": 0}, "mean_difference": 1.95, "mean_absolute_difference_as_percent_of_the_mean_size": 15.6, "mean_absolute_difference_in_changes_between_members_as_percent_of_their_mean_size": 72.5}, "LDA against r²SCAN+rVV10": {"on_each_member's_sign": {"agree": 2, "disagree": 0}, "on_each_pair's_order": {"agree": 1, "disagree": 0}, "mean_difference": -1.2, "mean_absolute_difference_as_percent_of_the_mean_size": 11.2, "mean_absolute_difference_in_changes_between_members_as_percent_of_their_mean_size": 70.0}}}, {"quantity": "the permittivity between fields of ±1 MV/cm normal to the film", "methods_and_checks": ["DFT in VASP at 0 K, in small ordered cells, from structures that the learned potential PET-MAD proposed. Each functional has its own relaxations. Of the checks against measurements that bear on such cells, r²SCAN+rVV10 passed none and missed 1, as the members' records say. A doped cell is one arrangement in one shape of cell, either of which can decide the sign of a change."], "members": [{"member": "(101)", "note": "Its own record lists a doubt.", "r²SCAN+rVV10": 72.1, "PBEsol": 67.5, "LDA": 71.3}, {"member": "(110)", "note": "Its own record lists a doubt.", "r²SCAN+rVV10": 68.2, "PBEsol": 64.0, "LDA": 56.9}], "agreement": {"margin": 2.0, "all methods": {"on_each_member's_sign": {"agree": 2, "disagree": 0}, "on_each_pair's_order": {"agree": 1, "disagree": 0}}, "PBEsol against r²SCAN+rVV10": {"on_each_member's_sign": {"agree": 2, "disagree": 0}, "on_each_pair's_order": {"agree": 1, "disagree": 0}, "mean_difference": -4.4, "mean_absolute_difference_as_percent_of_the_mean_size": 6.3, "mean_absolute_difference_in_changes_between_members_as_percent_of_their_mean_size": 10.3}, "LDA against r²SCAN+rVV10": {"on_each_member's_sign": {"agree": 2, "disagree": 0}, "on_each_pair's_order": {"agree": 1, "disagree": 0}, "mean_difference": -6.05, "mean_absolute_difference_as_percent_of_the_mean_size": 8.6, "mean_absolute_difference_in_changes_between_members_as_percent_of_their_mean_size": 269.2}}}, {"quantity": "the gap, in eV", "methods_and_checks": ["DFT in VASP at 0 K, in small ordered cells, from structures that the learned potential PET-MAD proposed. Each functional has its own relaxations, but for the hybrids and any G₀W₀, which are on the r²SCAN+rVV10 structures. Of the checks against measurements that bear on such cells, HSE06 passed 1 and missed none, as the members' records say. A doped cell is one arrangement in one shape of cell, either of which can decide the sign of a change."], "members": [{"member": "(101)", "note": "Its own record lists a doubt.", "r²SCAN+rVV10": 2.51, "PBEsol": 2.23, "LDA": 2.07, "HSE06": 3.71, "dielectric-dependent hybrid": 3.53}, {"member": "(110)", "note": "Its own record lists a doubt.", "r²SCAN+rVV10": 2.25, "PBEsol": 1.93, "LDA": 1.88, "HSE06": 3.49, "dielectric-dependent hybrid": 3.26}], "agreement": {"margin": 0.02, "all methods": {"on_each_member's_sign": {"agree": 2, "disagree": 0}, "on_each_pair's_order": {"agree": 1, "disagree": 0}}, "PBEsol against r²SCAN+rVV10": {"on_each_member's_sign": {"agree": 2, "disagree": 0}, "on_each_pair's_order": {"agree": 1, "disagree": 0}, "mean_difference": -0.3, "mean_absolute_difference_as_percent_of_the_mean_size": 12.6, "mean_absolute_difference_in_changes_between_members_as_percent_of_their_mean_size": 15.4}, "LDA against r²SCAN+rVV10": {"on_each_member's_sign": {"agree": 2, "disagree": 0}, "on_each_pair's_order": {"agree": 1, "disagree": 0}, "mean_difference": -0.405, "mean_absolute_difference_as_percent_of_the_mean_size": 17.0, "mean_absolute_difference_in_changes_between_members_as_percent_of_their_mean_size": 26.9}, "HSE06 against r²SCAN+rVV10": {"on_each_member's_sign": {"agree": 2, "disagree": 0}, "on_each_pair's_order": {"agree": 1, "disagree": 0}, "mean_difference": 1.22, "mean_absolute_difference_as_percent_of_the_mean_size": 51.3, "mean_absolute_difference_in_changes_between_members_as_percent_of_their_mean_size": 15.4}, "dielectric-dependent hybrid against r²SCAN+rVV10": {"on_each_member's_sign": {"agree": 2, "disagree": 0}, "on_each_pair's_order": {"agree": 1, "disagree": 0}, "mean_difference": 1.01, "mean_absolute_difference_as_percent_of_the_mean_size": 42.6, "mean_absolute_difference_in_changes_between_members_as_percent_of_their_mean_size": 3.8}}}]}